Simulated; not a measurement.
{"formula": "VBeH", "space_group": "Cmcm", "property": "electric field gradients and quadrupole couplings", "method": {"name": "r²SCAN", "program": "dft", "known_error": "In our tests on 74 crystals, 83 quadrupole couplings of various elements lay typically 10% from the measured ones, and within 25% four times in five, though small ones can be far off."}, "notes": ["The gradients are for atoms at rest. Vzz is the tensor's principal value of largest size. A coupling is the size of eQVzz/h, for the isotope's tabulated quadrupole moment Q (Stone, IAEA, INDC(NDS)-0833, 2021).", "Our tests had no ²H."], "caution": "Some of these results are doubtful; see the notes after them.", "structure": {"cell": {"a": 3.127, "b": 8.788, "c": 3.314}, "sites": [["V", "4c", 0, 0.1509, 0.25], ["Be", "4c", 0, 0.4344, 0.25], ["H", "4c", 0, 0.7619, 0.25]], "relaxed_in": "r²SCAN", "starting_structure": "a calculated one from the Alexandria database"}, "values": {"sites": {"V": {"Vzz_1e21_V_per_m2": 2.7, "asymmetry": 0.05, "Vzz_axis": "along c", "isotope": "51V", "quadrupole_coupling_size_MHz": 3.4, "highest_NQR_line_MHz": 0.728}, "Be": {"Vzz_1e21_V_per_m2": -0.1, "asymmetry": 0.82, "isotope": "9Be", "quadrupole_coupling_size_MHz": 0.125, "highest_NQR_line_MHz": 0.069}, "H": {"Vzz_1e21_V_per_m2": 0.32, "asymmetry": 0.91, "isotope": "2H", "quadrupole_coupling_size_MHz": 0.022, "highest_NQR_line_MHz": 0.022}}}, "ground_state": {"method": "r²SCAN", "program": "dft", "energy_above_hull_meV_per_atom": 17, "magnetic_order": "none"}, "notes_on_the_results": {"notes": ["By Löwdin's projections, V's d orbitals hold 4.00 electrons, and dxy + dx²−y² − (dxz + dyz)/2 − dz² is +0.06, with z along the axis of Vzz. These counts move charge from anions to cations, so they compare only between sites with like neighbours, and to about 0.03 electron. A positive imbalance makes Vzz more positive, but uneven p orbitals, which aren't counted, often outweigh it.", "At Be and H, a coarser mesh of k-points may change the gradient by up to a quarter, or by 0.04 × 10²¹ V/m² where it is small.", "Where the asymmetry is near 1, Vzz's sign and axis say little."]}, "run_times": {"this_property": ["r²SCAN single point with electric field gradients (6 atoms, 9,000 k-points): 8 s on 16 vCPUs (Intel Xeon).", "r²SCAN single point with electric field gradients (6 atoms, 4,200 k-points): 13 s on 4 vCPUs (Intel Xeon).", "r²SCAN single point (6 atoms, 1,920 k-points): 15 s on 4 vCPUs (Intel Xeon).", "Together these used 4.0 vCPU-minutes."]}}